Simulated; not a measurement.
{"formula": "CsAg3Se2", "space_group": "C2/m", "property": "relaxed structure and formation energy", "method": {"name": "r²SCAN+rVV10", "program": "dft", "known_error": "On compounds with a large volume per atom in our tests, it missed measured formation enthalpies by 0.06 eV per atom and volumes by 1.7% on average. Its competing phases and elements may have used any of our builds. Put on one zero, their energies agreed within 0.13 meV per atom in nine of ten, but about one magnetic run in fifty ended in another state."}, "notes": ["A learned potential took the relaxation's first steps, and DFT finished it. No distortion of lower symmetry was looked for, except any that an order of spins or orbitals brings, so the crystal may be unstable against one.", "The hull is built from a list of measured and predicted phases of these elements, in the same method. Most of those were relaxed by a learned potential and then loosely by DFT, which in a few left the potential's cell as it was.", "In our tests the cohesive energies of 22 transition metals missed by 0.4 eV per atom on average, and a compound carries its elements' errors in proportion.", "A label such as Ag1 counts that element's sites, in the structure's order.", "The formation energy is relative to bcc Cs, fcc Ag and trigonal Se.", "r²SCAN+rVV10 puts Cu's and Ag's filled d levels too high, so such a compound's gap is typically 0.6 to 1.1 eV too narrow, and can close."], "caution": "Some of these results are doubtful; see the notes after them.", "structure": {"cell": {"a": 16.583, "b": 4.377, "c": 9.137, "beta": 112.23}, "sites": [["Cs", "4i", 0.138, 0, 0.0459], ["Ag", "4i", 0.0573, 0, 0.4051], ["Ag", "4i", 0.3112, 0, 0.5573], ["Ag", "4i", 0.4128, 0, 0.3638], ["Se", "4i", 0.1948, 0, 0.6879], ["Se", "4i", 0.4767, 0, 0.776]], "relaxed_in": "r²SCAN+rVV10", "before_relaxation": {"source": "a measured one from the Crystallography Open Database", "space_group": "C2/m", "cell": {"a": 16.742, "b": 4.441, "c": 9.097, "beta": 112.61}, "sites": [["Cs", "4i", 0.1369, 0, 0.0458], ["Ag", "4i", 0.0566, 0, 0.3995], ["Ag", "4i", 0.3109, 0, 0.5585], ["Ag", "4i", 0.4097, 0, 0.3615], ["Se", "4i", 0.1945, 0, 0.6848], ["Se", "4i", 0.478, 0, 0.7704]]}}, "values": {"formation_energy_eV_per_atom": -0.534, "energy_above_hull_meV_per_atom": 0, "cohesive_energy_eV_per_atom": 3.15, "band_gap_eV": 0.48, "gap_is_direct": true, "least_direct_gap_eV": 0.48, "density_g_per_cm3": 6.65, "volume_Å3_per_atom": 25.58, "magnetic_order": "none", "dimensions_of_bonding": 3, "is_polar": false, "nearest_neighbours_Å": {"Ag–Se": 2.6, "Cs–Se": 3.61}, "neighbours": {"Cs": "7 Se at 3.61 to 3.73 Å", "Ag1": "3 Se (2 at 2.67 and 1 at 2.72 Å) and 7 Ag (2 at 2.95, 3 at 3.02 and 2 at 3.16 Å)", "Ag2": "4 Se (1 at 2.62, 1 at 2.72 and 2 at 3.11 Å) and 5 Ag (1 at 2.87, 2 at 2.90 and 2 at 3.02 Å) [AgSe₄ tetrahedron, uneven bonds, angles 90 to 120°]", "Ag3": "3 Se (1 at 2.60 and 2 at 2.75 Å) and 6 Ag at 2.87 to 3.16 Å [1 more Se at 3.51 Å]", "Se1": "6 Ag (4 at 2.62 to 2.75 and 2 at 3.11 Å) and 3 Cs (2 at 3.65 and 1 at 3.73 Å)", "Se2": "4 Ag (1 at 2.60, 2 at 2.67 and 1 at 2.72 Å) and 4 Cs (2 at 3.61 and 2 at 3.66 Å) [SeAg₄Cs₄ square antiprism]"}, "shortest_distances_of_other_pairs_Å": {"Cs–Ag": 3.99}, "lowest_mixture_of_other_formulas": [{"formula": "CsAg5Se3", "space_group": "P4_2/mnm", "share_of_atoms": 0.5, "formation_energy_eV_per_atom": -0.399, "structure_is_from": "the Materials Project"}, {"formula": "Cs2Ag4Se3", "space_group": "C2/m", "share_of_atoms": 0.5, "formation_energy_eV_per_atom": -0.629, "structure_is_by_analogy": true}], "energy_above_that_mixture_meV_per_atom": -20}, "measured": ["Measured at an unlisted temperature: a = 16.742 Å, b = 4.441 Å, c = 9.097 Å and β = 112.61° (Journal of the Less-Common Metals 60, 5, 1978; COD 1509996). The relaxed volume is 1.7% smaller. In the measured cell, the relaxed fractional coordinates put every atom within 0.07 Å of its measured place.", "Measured: volume 26.02 Å³/atom (diffraction)."], "notes_on_the_results": {"notes": ["With a gap as narrow as this crystal's, r²SCAN+rVV10 can put the wrong valley lowest, as it does in Ge.", "Through its 3 Se, Ag1 shares edges with 2 Ag, and corners with 7 Ag (Ag–Se–Ag 65 to 110°). Through its 4 Se, Ag2 shares edges with 5 Ag, and corners with 8 Ag (Ag–Se–Ag 90 to 127°). Through its 3 Se, Ag3 shares an edge with 1 Ag, and corners with 11 Ag (Ag–Se–Ag 65 to 127°). That count leaves out Cs.", "Learned potentials relaxed some other structures of this formula and put them higher, and DFT didn't calculate them. The nearest is in space group P-3m1, and is estimated to lie about 60 meV per atom higher.", "The relaxed crystal is itself among the listed phases, one from the Materials Project, and the Materials Project or the COD lists a sample in its space group.", "No moments survive from a start with parallel spins.", "The band gap is direct, at Γ. The valence bands are as high at a point near k = (0.27, 0, −0.24), to within 0.01 eV. Here k is in the reciprocal axes of the conventional cell."]}, "run_times": {"relaxation_and_ground_state": ["r²SCAN+rVV10 single point, 2 runs (12 atoms): 21 s (36 k-points, spin-polarised) and 44 s (160 k-points) on 4 vCPUs (Intel Xeon).", "r²SCAN+rVV10 single point (12 atoms, 144 k-points): 11 s on 16 vCPUs (AMD EPYC).", "r²SCAN+rVV10 relaxation (12 atoms, 64 k-points, 5 steps): 43 s on 4 vCPUs (Intel Xeon 6975P-C).", "r²SCAN+rVV10 single point with band energies (12 atoms, 80 k-points, bands at 142 k-points): 3 s on one H100 GPU.", "r²SCAN+rVV10 single point with band energies, 2 runs (12 atoms, 80 k-points): 12 s (bands at 16 k-points) and 16 s (bands at 11 k-points) on 4 vCPUs.", "Together these used 12 vCPU-minutes and 3 s of an H100."]}}